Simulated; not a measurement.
{"formula": "GaN", "space_group": "F-43m", "property": "pair of antisites", "of": {"defect": "Ga and N on each other's sites", "charge": 0}, "method": {"name": "r²SCAN supercell, relaxed in a fixed cell", "program": "dft", "known_error": "It wasn't checked against measurement; in seven tests a larger cell changed it by up to 0.34 eV, and may change it by more where the two atoms aren't neighbours or leave their sites."}, "notes": ["Two nearby atoms of unlike elements, from among Ga and N, were exchanged in a supercell of 72 atoms that repeats every 10.1 Å, and all atoms were relaxed in the fixed cell.", "Only the neutral defect was calculated, though in a crystal with a gap a charged one may cost less.", "The remaining notes are on the crystal's structure and ground state.", "The gap in r²SCAN is typically 20 to 30% too narrow, by our tests."], "values": {"energy_to_exchange_two_nearby_atoms_eV": 14.98}, "structure": {"cell": {"a": 4.498}, "sites": [["Ga", "4a", 0, 0, 0], ["N", "4c", 0.25, 0.25, 0.25]], "relaxed_in": "r²SCAN", "starting_structure": "a calculated one from the Open Quantum Materials Database"}, "ground_state": {"method": "r²SCAN", "program": "dft", "energy_above_hull_meV_per_atom": 7, "magnetic_order": "none"}, "notes_on_the_results": {"notes": ["The cheapest pair that stays exchanged is Ga–N (3.73 Å), whose exchange takes 14.98 eV.", "The mean distance to the atoms that were nearest to each site goes from 1.95 to 1.92 Å with N on Ga's site (4 N, which end at 1.32 to 2.49 Å) and from 1.95 to 2.28 Å with Ga on N's site (4 Ga, which end at 2.20 to 2.40 Å). The distances that shorten by 0.4 Å or more, to under 3.6 Å, are 1 N–N from 1.95 to 1.32 Å, 1 N–N from 1.95 to 1.48 Å, 2 Ga–N from 3.73 to 3.24 Å and 1 N–N from 3.18 to 2.41 Å.", "The crystal's gap in r²SCAN is 2.17 eV, and the swap leaves 6.0 electrons in it, about 1.2 eV above the valence band (from 0.9 to 1.4 eV in this cell). Further filled levels lie up to about 0.2 eV above the valence band.", "A learned potential (PET-OMat) gave DFT its first guess. It also pushed the atoms around this pair to look for other minima, and the lowest that it reached in that way led DFT to the form that counts. Also relaxed: Ga–N (3.73 Å) from its first guess, 0.24 eV higher. Ga–N (1.95 Å) doesn't count, since on relaxing one of the two atoms goes back to its own site.", "The remaining notes are on the crystal's structure and ground state.", "The crystal lies 7 meV per atom above another structure of this formula, one from the Materials Project in space group P6_3mc."]}, "run_times": {"this_property": ["The learned potential PET-OMat, relaxations of a supercell with an antisite pair, 2 runs (72 atoms, 1 defect position): 30 to 46 s each on 16 vCPUs.", "r²SCAN relaxation in a fixed cell, 4 runs (72 atoms, 9 k-points): from 38 s (5 steps) to 64 s (15 steps) on 16 vCPUs, summing to 3.3 min.", "r²SCAN single point, 7 runs (72 atoms): from 40 s to 63 s (both of those: 9 k-points, spin-polarised) on 16 vCPUs (AMD EPYC), summing to 6.0 min.", "r²SCAN single point, 2 runs (2 atoms): 5 s (324 k-points) and 10 s (972 k-points) on 4 vCPUs (AMD EPYC).", "Together these used 2.8 vCPU-hours.", "Its runs, timed or not, include those on the perfect crystal."]}}